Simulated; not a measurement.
{"property": "migration barrier of a dopant or an impurity", "host": "ZnS", "host_structure": "zinc-blende", "guest": "K", "defect": "interstitial K", "charge": 1, "unpaired_electrons": 0, "choice_of_charge": "Only this charge was tried. It needn't be the stable one at a given Fermi level.", "definition": "The highest point of the lowest path that was found on which the guest can travel without end in at least one direction, counted from the defect's lowest form (a form is a relaxed local minimum), at a fixed charge and spin. As for diffusion in equilibrium, the path needn't pass through that form, though a guest that starts there has to get out of it first. The guest may take a host atom's site while that atom stays beside it (within 3.3 Å for the lowest form, unless the path has a lower one, and about 4.7 Å on the way, or 0.3 Å more in the larger cell). It leaves out the energy to form the defect, and any trapping at others.", "method": "Plane-wave PAW DFT in our DFT code, on the host's r²SCAN lattice, with the supercell fixed and all atoms free. Forms were relaxed from many starts and joined by climbing-image elastic bands, in r²SCAN at 420 eV, in 64 sites with 2×2×2 k-points. The search then went on from its low forms and hops in 216 sites with one mean-value k-point. In all it took 83 relaxations and 73 bands in r²SCAN. r²SCAN's barrier is from single points on the deciding structures, at 520 eV with 2×2×2 k-points. HSE06's adds to each of those the change from r²SCAN to HSE06 in the 64-site cell, where both relaxed the forms and the bands. HSE06 had no search of its own. The barrier has no spin polarisation. Single points at 420 eV, with the searches' k-points, then tested the lowest form and the highest saddle against r²SCAN's triplet and, if that lay under 2.5 eV above, against a start with opposite spins. Warnings about magnetism can come from those. A charged cell has a uniform background, and no correction, which would nearly cancel in a barrier. There is no zero-point, thermal, spin–orbit or added dispersion term.", "known_errors": "Against measured barriers of interstitials, r²SCAN missed 13 in covalent semiconductors, mostly silicon, by 0.11 eV on average (at worst 0.75 too low); 5 of H, Li and He in TiO₂, SnO₂ and In₂O₃ by 0.42 eV on average (at worst 1.15 too low); and 10 loosely measured ones, most in nitrides, by 0.43 eV on average (at worst 1.15 too low). HSE06 did about as well. None was of a halogen or in HfO₂, ZrO₂ or Al₂O₃, and a measured barrier can include trapping or be along a harder direction. The search can miss a lower form or path. A second one, with other random starts and twice the effort, moved 3 of 97 barriers by over 0.1 eV. VASP, on the same structures, came within 0.02 eV of 18 r²SCAN barriers of closed-shell defects in hosts with a gap, on average, and 0.11 at worst.", "doubts": ["Some of these results are doubtful; see the notes after them."], "migration_barrier_eV": {"r2SCAN": 0.28, "HSE06": 0.29}, "r2SCAN_barrier_is_for_travel": "in all three dimensions", "directions": {"about": "These are r²SCAN's as relaxed, and those by extent count from form A. Directions and planes are in the conventional cell, and stand for their equivalents, which together may span more dimensions than one path does. All but the lowest had a lighter search, and so are upper bounds.", "r2SCAN_barriers_by_extent_of_travel_eV": {"in all three dimensions": 0.28}}, "path": {"about": "Structures and energies here are r²SCAN's as relaxed, before the final single points, and energies count from form A. A letter stands for all of a form's copies by symmetry, and a hop may be taken either way. Up to five of the lowest forms are listed, with those on the path. Other atoms than those named may lie well off their sites.", "forms": {"A": {"r2SCAN_energy_eV": 0.0, "is": "K between the sites. Nearest to the guest are 4 Zn at 2.66 Å and 6 S at 2.78 Å."}, "B": {"r2SCAN_energy_eV": 0.02, "is": "K between the sites. Nearest to the guest are 6 S at 2.70 to 3.01 Å and 4 Zn at 2.71 to 2.78 Å."}, "C": {"r2SCAN_energy_eV": 0.07, "is": "K 0.9 Å from a site of Zn, with a displaced Zn atom 3.1 Å from it. Nearest to the guest are 3 S at 2.73 to 2.84 Å, 4 Zn at 3.15 to 3.31 Å and 1 S at 3.26 Å."}, "D": {"r2SCAN_energy_eV": 0.74, "is": "K between the sites. Nearest to the guest are 4 S at 2.58 Å and 6 Zn at 2.91 Å."}}, "hops": [{"hop": 1, "between": ["A", "B"], "largest_moves": "Zn by 0.9 Å", "r2SCAN_energies_along_it_eV": [0.0, 0.02, 0.04, 0.03, 0.02]}, {"hop": 2, "between": ["B", "B"], "largest_moves": "K by 3.4 Å", "r2SCAN_energies_along_it_eV": [0.02, 0.05, 0.03, 0.19, 0.28, 0.21, 0.08, 0.02], "is_the_highest": true}], "a_sequence_of_hops_that_repeats": [1, 2, 1], "at_the_highest_saddle": "Nearest to the guest are 1 S at 2.63 Å, 1 Zn at 2.70 Å, 3 S at 2.88 to 3.02 Å and 2 Zn at 3.27 to 3.28 Å."}, "r2SCAN_as_relaxed_by_sites_in_the_supercell_eV": {"64": 0.37, "216": 0.28, "64, for the larger cell's form and saddle": 0.41}, "structures": {"about": "The cells are the host's r²SCAN ones. The atoms are those within 4.5 Å of the guest, in Å from it, as r²SCAN relaxed them. The saddle needn't lie beside the lowest form.", "space_group": "F-43m (216)", "conventional_cell_ang": [[5.389, 0.0, 0.0], [0.0, 5.389, 0.0], [0.0, 0.0, 5.389]], "supercell_ang": [[0.0, -16.167, 0.0], [-16.167, 0.0, 0.0], [0.0, 0.0, -16.167]], "lowest_form": ["K 0.00 0.00 0.00", "Zn 1.54 1.53 1.53", "Zn -1.54 1.54 -1.54", "Zn -1.54 -1.54 1.53", "Zn 1.53 -1.54 -1.54", "S 2.78 0.00 0.00", "S 0.00 0.00 2.78", "S 0.00 2.78 0.00", "S 0.00 -2.78 0.00", "S 0.00 0.00 -2.78", "S -2.79 0.00 0.00"], "highest_saddle": ["K 0.00 0.00 0.00", "S -1.30 -1.62 1.62", "Zn 1.72 1.47 -1.47", "S -0.54 2.00 -2.00", "S 2.19 1.91 0.81", "S 2.19 -0.81 -1.91", "Zn -2.14 0.36 2.45", "Zn -2.14 -2.45 -0.36", "Zn 0.68 -2.42 2.42", "Zn -1.93 3.19 -0.46", "Zn -1.93 0.46 -3.19", "S -3.23 1.76 0.89", "S -3.23 -0.89 -1.76", "Zn 0.73 3.17 2.22", "Zn 0.73 -2.22 -3.17", "S -0.61 1.76 3.54", "S -0.61 -3.54 -1.77", "Zn 3.45 0.44 2.21", "Zn 3.45 -2.21 -0.44", "S 2.07 -0.90 3.54", "S 2.07 -3.55 0.90"]}, "notes_on_the_results": {"doubts": ["The lowest form's or the saddle's largest moves, in the smaller cell and then in HSE06, add up to over 0.8 Å, so HSE06's value is less sure."]}, "warnings_in_any_run_including_those_set_aside": {"cutoff_below_recommended": "The cutoff of 420 eV is below the recommended 500 eV.", "barrier_in_doubt": "The path is highest at an end point, so it has no barrier, to the accuracy of force_tolerance.", "neb_end_point": "The first end point is at least 0.049 eV higher than another geometry on the same side of the energy maximum, so the barrier from this end point is underestimated.", "lost_moment": "An atom or the cell lost its initial magnetic moment."}, "run_times": ["a first look at one charge, with several r²SCAN relaxations side by side, in our DFT code (65 atoms): 290 s on 16 vCPUs (AMD EPYC).", "a stretch of the search, which is many r²SCAN relaxations and elastic bands, in our DFT code, 5 runs (65 to 217 atoms): 1,606 to 6,553 s each on 16 vCPUs (AMD EPYC).", "r²SCAN single point, in our DFT code, 2 runs (65 atoms): 44 to 48 s each on 16 vCPUs (AMD EPYC).", "r²SCAN single point, at the higher cutoff and on the finer mesh, in our DFT code, 5 runs (217 atoms): 226 to 367 s each on 16 vCPUs (AMD EPYC).", "relaxations in r²SCAN and then in HSE06, in our DFT code, 3 runs (65 atoms): 148 to 209 s each on 16 vCPUs (AMD EPYC).", "elastic bands in r²SCAN and then in HSE06, with their ends' relaxations, in our DFT code, 2 runs (65 atoms): 1,145 to 1,278 s each on 16 vCPUs (AMD EPYC).", "HSE06 single point, in our DFT code (65 atoms): 124 s on 16 vCPUs (AMD EPYC).", "r²SCAN single points that test a closed shell against spin-polarised states, in our DFT code, 3 runs (65 to 217 atoms): 121 to 375 s each on 16 vCPUs (AMD EPYC)."]}